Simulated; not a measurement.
{"formula": "Y12Co6Pb", "space_group": "Im-3", "property": "plasma frequency and Fermi velocity", "method": {"name": "r²SCAN", "program": "The DFT code and BoltzTraP2 26.3.1", "known_error": "In our tests on 28 metals, its plasma frequencies missed the measured ones by 13% in the median and were mostly too high, most of all in the magnets Fe and FeSn, at 1.7 and 2.6 times the measured."}, "notes": ["BoltzTraP2 interpolated the bands from 518 irreducible k-points. The sums over the Fermi surface are at 300 K, without spin–orbit coupling. The plasma frequency is Drude's, unscreened. All electrons are taken to have one mean free path λ, which isn't calculated. Correlations that make electrons heavier are left out.", "These are the figures of the magnetic order that is given, and can change much with that order.", "The remaining notes are on the crystal's structure and ground state.", "r²SCAN puts the magnetic metals Cr, Fe and Co too low in energy beside many of their compounds, so one that has been made can seem unstable, most of all where that element is among its competing phases.", "r²SCAN can give a metal moments that are too large, or that the real one lacks, and can choose the wrong order."], "structure": {"cell": {"a": 9.744}, "sites": [["Y", "24g", 0, 0.1935, 0.3032], ["Co", "12e", 0.1105, 0, 0.5], ["Pb", "2a", 0, 0, 0]], "relaxed_in": "r²SCAN", "starting_structure": "a calculated one from the Materials Cloud three-dimensional crystals database, as copied in the data set Massive Atomic Diversity"}, "values": {"plasma_frequency_eV": 0.93, "rms_fermi_velocity_1e5_m_per_s": 1.28, "resistivity_times_mean_free_path_1e-16_ohm_m2": 81.3, "spin_polarisation_of_current_percent": 35}, "ground_state": {"method": "r²SCAN", "program": "dft", "energy_above_hull_meV_per_atom": 13, "magnetic_order": "ferrimagnetic"}, "notes_on_the_results": {"notes": ["The mean plasma frequency is 0.77 eV for the majority spin and 0.53 eV for the minority spin, which add in squares. In these sums the two spins have 0.25 and 0.24 states per eV and atom, with root-mean-square velocities of 1.48 and 1.04 × 10⁵ m/s. With one relaxation time, the current's spin polarisation is 35%, in favour of the majority spin."]}, "run_times": {"this_property": ["r²SCAN single point with band energies, 10 runs (19 atoms, 6×6×6 k-mesh, spin-polarised): from 14 s (bands at 18 k-points) to 3.7 min (bands at 320 k-points) on 16 vCPUs, summing to 14 min.", "BoltzTraP2, band interpolation and Boltzmann transport, 5 runs (19 atoms): from 4 s (19 bands, 18 irreducible k-points) to 9 s (20 bands, 518 irreducible k-points) on 4 vCPUs (AMD EPYC), summing to 27 s.", "Together these used 3.6 vCPU-hours."]}}